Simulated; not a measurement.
{"formula": "V3Si", "space_group": "Pm-3n", "property": "relaxed structure and ground state", "method": {"name": "LDA", "program": "dft", "in_general": "The crystal is relaxed with density functional theory in a plane-wave PAW code, using LDA, the local density approximation, with spin. DFT starts from a learned potential's guess (PET-MAD or PET-OMat) where that lies near the starting structure, and from the starting structure too where the guess goes far. A few collinear magnetic orders are tried wherever a moment survives, and the relaxation keeps the starting symmetry unless such an order lowers it. All this is at 0 K, for perfectly ordered crystals, without zero-point energy, spin–orbit coupling, a Hubbard U or long-range dispersion forces.", "caveats": ["Its PAW files were made for PBE, and in tests two programs' LDA formation energies typically differed by 0.01 eV per atom, and by 0.02 in oxides."]}, "values": {"volume_Å3_per_atom": 12.22, "density_g_per_cm3": 6.15, "formation_energy_eV_per_atom": -0.512, "band_gap_eV": 0.0, "magnetic_order": "none"}, "structure": {"cell": {"a": 4.606}, "sites": [["V", "6c", 0.25, 0, 0.5], ["Si", "2a", 0, 0, 0]], "relaxed_in": "LDA", "starting_structure": "a measured one from the Crystallography Open Database", "before_relaxation": {"space_group": "Pm-3n", "cell": {"a": 4.732}, "sites": [["V", "6c", 0.25, 0, 0.5], ["Si", "2a", 0, 0, 0]]}}, "measured": ["Measured at an unlisted temperature: a = 4.732 Å (Kitchingman et al., Journal of Applied Crystallography 12, 473, 1979; COD 2300555). The relaxed volume is 7.8% smaller."], "notes_on_the_results": {"notes": ["Relaxed V₃Si: space group Pm-3n, 8 atoms in the primitive cell, 12.22 Å³ per atom, 6.15 g/cm³", "Neighbours: V has 10 V (2 at 2.30 and 8 at 2.82 Å) and 4 Si at 2.57 Å. Si has 12 V at 2.57 Å [icosahedron]. The shortest Si–Si distance is 3.99 Å.", "Formation energy: −0.512 eV per atom, from bcc V (space group Im-3m) and Si (space group Fd-3m).", "Magnetism: no moments. No lower state came from starting with parallel or opposed spins.", "Band gap (LDA): none, so it is a metal. The density of states at the Fermi level, averaged over about 0.1 eV, is 1.82 per eV per atom."]}, "run_times": {"this_calculation": ["LDA single point, 12 runs: from 2 s (8 atoms, 500 k-points, light settings) to 2.1 min (16 atoms, 250 k-points, spin-polarised, light settings) on 4 vCPUs, summing to 4.9 min.", "LDA relaxation (8 atoms, 500 k-points, 4 steps): 12 s on 4 vCPUs (Intel Xeon).", "LDA single point with band energies, 2 runs (8 atoms, 500 k-points, bands at 91 k-points): 5 to 8 s each on 4 vCPUs.", "Together these used 21 vCPU-minutes."]}}